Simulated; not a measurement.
{"formula": "BeSiN2", "space_group": "Pna2_1", "property": "relaxed structure and ground state", "method": {"name": "BLYP", "program": "dft", "in_general": "The crystal is relaxed with density functional theory in a plane-wave PAW code, using BLYP, a GGA functional, with spin. DFT starts from a learned potential's guess (PET-MAD or PET-OMat) where that lies near the starting structure, and from the starting structure too where the guess goes far. A few collinear magnetic orders are tried wherever a moment survives, and the relaxation keeps the starting symmetry unless such an order lowers it. All this is at 0 K, for perfectly ordered crystals, without zero-point energy, spin–orbit coupling, a Hubbard U or long-range dispersion forces."}, "structure": {"cell": {"a": 5.028, "b": 5.809, "c": 4.732}, "sites": [["Be", "4a", 0.083, 0.1253, 0], ["Si", "4a", 0.0849, 0.6251, -0.0003], ["N", "4a", 0.085, 0.1282, 0.3796], ["N", "4a", 0.0788, 0.6221, 0.3737]], "relaxed_in": "BLYP", "starting_structure": "a measured one from the Crystallography Open Database", "before_relaxation": {"space_group": "Pna2_1", "cell": {"a": 4.977, "b": 5.747, "c": 4.674}, "sites": [["Be", "4a", 0.083, 0.125, 0], ["Si", "4a", 0.083, 0.625, 0], ["N", "4a", 0.083, 0.125, 0.376], ["N", "4a", 0.083, 0.625, 0.376]]}}, "values": {"volume_Å3_per_atom": 8.64, "density_g_per_cm3": 3.13, "formation_energy_eV_per_atom": -1.185, "band_gap_eV": 5.5, "least_direct_gap_eV": 5.65, "magnetic_order": "none"}, "measured": ["Measured at an unlisted temperature: a = 4.977 Å, b = 5.747 Å and c = 4.674 Å (Eckerlin, Zeitschrift für anorganische und allgemeine Chemie 353, 225, 1967; COD 1535904). The relaxed volume is 3.4% larger. In the measured cell, the relaxed fractional coordinates put every atom within 0.03 Å of its measured place."], "notes_on_the_results": {"notes": ["Relaxed BeSiN₂: space group Pna2_1, 16 atoms in the primitive cell, 8.64 Å³ per atom, 3.13 g/cm³", "Neighbours: Be has 4 N (1 at 1.78, 1 at 1.79 and 2 at 1.80 Å) [BeN₄ tetrahedron]. Si has 4 N (1 at 1.75, 2 at 1.76 and 1 at 1.77 Å) [SiN₄ tetrahedron]. N1 has 2 Si at 1.75 and 1.76 Å and 2 Be at 1.79 and 1.80 Å. N2 has 2 Si at 1.76 and 1.77 Å and 2 Be at 1.78 and 1.80 Å. The shortest Be–Si distance is 2.90 Å, Be–Be 2.90 Å and Si–Si 2.90 Å.", "Formation energy: −1.185 eV per atom, from hcp Be (space group P6_3/mmc), Si (space group Fd-3m) and N₂ molecules.", "Magnetism: no moments survive from a start with parallel spins.", "Band gap (BLYP): 5.50 eV, indirect, from Γ to a point near k = (0, 0.35, 0). The least direct gap is 5.65 eV, at a point near k = (0, 0.28, 0). Here k is in the reciprocal axes of the conventional cell."]}, "run_times": {"this_calculation": ["BLYP single point, 2 runs (16 atoms): 15 s (72 k-points, spin-polarised) and 16 s (256 k-points) on 4 vCPUs (AMD EPYC).", "BLYP relaxation (16 atoms, 72 k-points, 6 steps): 18 s on 4 vCPUs (AMD EPYC).", "BLYP single point with band energies, 3 runs (16 atoms, 72 k-points): from 9 s (bands at 7 k-points) to 17 s (bands at 96 k-points) on 4 vCPUs (AMD EPYC), summing to 39 s.", "Together these used 5.9 vCPU-minutes."]}}